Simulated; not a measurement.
{"formula": "Hg2ZnTe3", "space_group": "Cc", "property": "surface energy and band edges", "of": {"face": "(1 1 0)", "terminations": ["Hg, with Te at 0.17 Å, Hg at 1.09 Å and Te at 1.45 Å beneath it as cut", "Te, with Hg at 0.20 Å and Te at 0.99 Å beneath it as cut"]}, "method": {"name": "r²SCAN+rVV10 on a slab, with HSE06 for the band edges that are marked so", "program": "dft", "known_error": "We haven't tested such a face's values against measurement."}, "notes": ["The surface stress is rough: in our test on one face of a metal, it went from 0.8 to 1.9 N/m with the mesh and the thickness.", "The cut breaks 6.7 Hg–Te (2.82 Å) and 1.7 Zn–Te (2.63 Å) bonds per nm², for the two new faces together.", "The slab's two sides differ, so its energy and stress are their means, and any pair of numbers is in the order of the terminations.", "The slab is bare and stoichiometric. A learned potential (PET-OMat) chose its cut and starting positions, from which r²SCAN+rVV10 relaxed it, with its middle held. A reconstruction may have been missed.", "The remaining notes are on the crystal's structure and ground state.", "With spin–orbit coupling a gap in r²SCAN+rVV10 is usually too narrow, so it needn't be nearer the real one than the gap without."], "caution": "Some of these results are doubtful; see the notes after them.", "values": {"mean_surface_energy_J_per_m2": 0.44, "ionisation_energy_eV": null, "electron_affinity_eV": null, "mean_tensile_surface_stress_averaged_over_directions_N_per_m": 0.1, "outer_atoms_move_out_from_slab_middle_A": [{"Hg": -1.0}, {"Te": 0.07}]}, "structure": {"cell": {"a": 7.79, "b": 13.539, "c": 7.785, "beta": 109.25}, "sites": [["Hg", "4a", 0, 0.0847, 0], ["Hg", "4a", 0.0037, 0.2551, 0.4996], ["Zn", "4a", 0.0009, 0.42, 0.9984], ["Te", "4a", 0.1163, 0.4261, 0.3588], ["Te", "4a", 0.1212, 0.2603, 0.8824], ["Te", "4a", 0.1428, 0.0846, 0.3833]], "relaxed_in": "r²SCAN+rVV10", "starting_structure": "a calculated one from the Alexandria database", "slab": {"atoms": 36, "thickness_A": 19.4, "surface_cell": {"a": 7.79, "b": 7.81, "gamma": 80.5}}}, "ground_state": {"method": "r²SCAN+rVV10", "program": "dft", "energy_above_hull_meV_per_atom": 5, "magnetic_order": "none"}, "notes_on_the_results": {"notes": ["Those differ slightly, which adds to the error of any difference between the runs, and can by itself fail a check.", "Once relaxed, the slab seems to have an electric field inside, which tilts its levels from one face to the other. So its levels are unreliable, and aren't given as values.", "Relaxing moves Hg atoms by up to 1.2 Å, so the values are of a face that has rearranged, and may no longer end as it was cut.", "The slab has next to no gap, because its faces have states of their own or charge passes between them. Moments or a larger reconstruction could open a gap and lower the energy.", "The values leave out spin–orbit coupling, which takes the crystal's gap from 0.21 to 0.00 eV, and can move both band edges. If it inverts the bands, the real face may have states that cross the gap.", "Another cut of this face gives 0.42 J/m², as the mean of its two sides.", "The remaining notes are on the crystal's structure and ground state.", "In r²SCAN+rVV10, a gap as narrow as this crystal's is often half the real one, or less."]}, "run_times": {"this_property": ["The learned potential PET-OMat, first guess at the structure, which DFT may not use (12 atoms): 8 s on 4 vCPUs (Intel Xeon).", "The learned potential PET-OMat, screening and relaxations of candidate slabs, 3 runs (at most 128 atoms): from 96 s (1 face) to 3.7 min (14 faces) on 16 vCPUs, summing to 7.6 min.", "r²SCAN+rVV10 single point, 6 runs: from 38 s (12 atoms, 80 k-points) to 1.9 min (36 atoms, 16 k-points, cell with vacuum) on 4 vCPUs, summing to 7.4 min.", "r²SCAN+rVV10 single point (36 atoms, 16 k-points, cell with vacuum): 75 s on 16 vCPUs (Intel Xeon).", "r²SCAN+rVV10 single point (96 atoms, 9 k-points, cell with vacuum): 7 s on one H100 GPU.", "r²SCAN+rVV10 relaxation in a fixed cell (24 atoms, 9 k-points, cell with vacuum, 4 steps): 4.8 min on 4 vCPUs (AMD EPYC 7R13).", "r²SCAN+rVV10 relaxation in a fixed cell, 2 runs (9 k-points, cell with vacuum, 6 steps): 5 s (24 atoms) and 6 s (36 atoms) on one H100 GPU.", "r²SCAN+rVV10 single point with band energies (36 atoms, 16 k-points, bands at 20 k-points, cell with vacuum): 6 s on one H100 GPU.", "r²SCAN+rVV10 single point with band energies, 2 runs (12 atoms, bands at 1 k-point): 27 s (36 k-points) and 40 s (60 k-points) on 4 vCPUs (Intel Xeon Platinum 8488C).", "HSE06 single point (12 atoms, 36 k-points): 19 s on 16 vCPUs (AMD EPYC).", "HSE06 single point with band energies (12 atoms, 36 k-points, bands at 5 k-points): 2.1 min on 16 vCPUs (Intel Xeon).", "HSE06 single point (24 atoms, 9 k-points, cell with vacuum): 16 min on 16 vCPUs (Intel Xeon).", "r²SCAN+rVV10 relaxation in a fixed cell, 9 runs (cell with vacuum): from 39 s (24 atoms, 9 k-points, 6 steps) to 3.3 min (96 atoms, 4 k-points, 6 steps) on 16 vCPUs (AMD EPYC), summing to 13 min.", "r²SCAN+rVV10 single point, 17 runs: from 13 s (24 atoms, 9 k-points, cell with vacuum) to 2.5 min (96 atoms, 9 k-points, cell with vacuum) on 16 vCPUs (AMD EPYC), summing to 19 min.", "r²SCAN+rVV10 single point with band energies, 4 runs (cell with vacuum): from 72 s (36 atoms, 16 k-points, bands at 20 k-points) to 6.2 min (96 atoms, 9 k-points, bands at 12 k-points) on 16 vCPUs (AMD EPYC), summing to 13 min.", "HSE06 single point, 4 runs (cell with vacuum): from 1.9 min (24 atoms, 9 k-points) to 6.0 min (60 atoms, 4 k-points) on 16 vCPUs (AMD EPYC), summing to 13 min.", "Together these used 23 vCPU-hours and 23 s of an H100.", "These runs were for 5 cuts of its faces together."]}}